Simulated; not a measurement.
{"formula": "Ba2Mg(BO3)2", "space_group": "R-3m", "property": "point defect", "of": {"defect": "F on O's site"}, "method": {"name": "r²SCAN supercell at one k-point, searched from several starting structures in PBEsol, relaxed in VASP, given its energies by single points in our DFT code, corrected for its size, and set against HSE06's band edges", "program": "VASP 6.6.1 for the supercells' structures, with our DFT code for their energies, our DFT code for the band edges and the permittivity, and pydefect 0.10.1 for the correction", "known_error": "Twenty donors' levels were 0.15 eV from measured ones on average, but the seven deeper than 0.1 eV were 0.4 off and the worst 1.4; formation energies were 0.5 eV off for Schottky and Frenkel pairs, nearly all in halides, and a like calculation of neutral oxygen vacancies was 0.8 eV off. All those tests but the oxygen vacancies' had VASP's energies for the supercells, and not our DFT code's. The cells weren't relaxed again in our DFT code, which would usually change the energies only slightly."}, "notes": ["Charges from +1 to −1 were calculated, in a supercell of 66 atoms whose images lie 9.9 Å apart. There, at one mean-value k-point, away from Γ, VASP relaxed ten defect structures with PBEsol, and then, with r²SCAN, the best at each charge that the defect held. A relaxation stops, often at its first step in the second functional, once it is predicted to gain under 4 meV more in the first or 8 meV in the second, and that gain is counted. One that runs out of steps may have up to 50 meV left. The size correction (after Kumagai and Oba) uses a static permittivity of 10.7 to 12.5 by axis.", "The remaining notes are on the crystal's structure and ground state.", "The gap in r²SCAN is typically 20 to 30% too narrow, by our tests."], "caution": "Some of these results are doubtful; see the notes after them.", "structure": {"cell": {"a": 5.352, "c": 16.563}, "sites": [["Ba", "6c", 0, 0, 0.2238], ["Mg", "3a", 0, 0, 0], ["B", "6c", 0, 0, 0.4101], ["O", "18h", 0.1495, 0.8505, 0.5908]], "relaxed_in": "r²SCAN", "starting_structure": "a measured one from the Crystallography Open Database"}, "values": {"host_band_gap_eV": 6.61, "stable_charges": [1, -1], "transition_levels": [{"charges": "+1/-1", "above_valence_band_eV": 4.24, "below_conduction_band_eV": 2.37}], "formation_energy_with_fermi_level_at_valence_band_top_eV": {"+1": -2.22, "0": 2.59, "-1": 6.25}, "formation_energy_with_fermi_level_in_mid_gap_eV": 1.08, "growth_for_these_energies": {"favours_the_defect": "most", "chemical_potentials_from_elements_at_0_K_eV": {"F": -5.1, "O": -4.41}, "in_equilibrium_with": ["solid BaB₆ from the Materials Project", "solid BaF₂ from the Materials Project", "solid Ba₃B₆O₁₁F₂ from the Materials Project", "solid Mg₅(BO₃)₃F from the Materials Project"]}}, "ground_state": {"method": "r²SCAN", "program": "our DFT code", "energy_above_hull_meV_per_atom": 0, "magnetic_order": "none"}, "notes_on_the_results": {"notes": ["Aligned by the mean electrostatic potential, HSE06's valence-band top lies 0.86 eV below r²SCAN's, and its conduction-band bottom 0.24 eV above r²SCAN's, whose gap is 5.50 eV with the supercell's settings. Unless it is said below, a deep level stays put while those edges move, so its depth changes by that edge's shift.", "The formation energies and levels are from single points in our DFT code with r²SCAN, at the same k-point, on the structures that VASP relaxed: the perfect cell's and the defect's at charges of +1, 0 and −1. The elements' energies are our DFT code's too, as the chemical potentials are. The structures, the spins and the orbitals that decide which states count are VASP's. So are r²SCAN's own gap and band edges above.", "The level (+1/−1) takes more than one electron at once (negative U), and there the charge 0 lies 0.58 eV higher.", "At a charge of +1, it has 1 B at 1.50 Å, where O had 1 B at 1.39 Å and 1 Mg at 2.12 Å (of which 1 Mg is now 2.35 Å away). At a charge of −1, it has 1 Mg at 1.94 Å, 1 B at 2.25 Å and 2 Ba at 2.71 to 2.75 Å, where O had 1 B at 1.39 Å, 1 Mg at 2.12 Å and 2 Ba at 2.74 Å, and lies 0.4 Å off the site, and one B atom has moved 0.8 Å away from the defect's site.", "F₂ and O₂ are taken as no richer than at 1000 K and 1 bar, and all else is at 0 K. With the Fermi level less than 2.22 eV above the valence-band top, or less than 0.36 eV below the conduction-band bottom, its energy is below zero, so it would form until it had pushed the Fermi level back.", "Only the nearest neighbours are listed, so longer bonds may be left out. HSE06 often makes so wide a gap too narrow, by a few tenths of an eV or, in the widest, by over 2 eV, so levels may lie further from one edge or both than is given, and one just inside the true gap may be missed. The edges' error also passes into the formation energies of charged states, and of those with a shallow or localised carrier."]}, "run_times": {"this_property": ["Our DFT code, r²SCAN single point (11 atoms, 108 k-points): 3 s on 4 vCPUs (AMD EPYC 9R45).", "Our DFT code, HSE06 single point with band energies (11 atoms, 50 k-points, bands at 1 k-point): 16 s on 16 vCPUs (AMD EPYC).", "Our DFT code, r²SCAN single point with band energies (11 atoms, 196 k-points, bands at 4 k-points): 7 s on 4 vCPUs (AMD EPYC).", "Our DFT code, r²SCAN DFPT Γ-point phonons, permittivity and Born charges with their ground state (11 atoms, 108 k-points, further k-points of its own for the field's response): 48 s on 4 vCPUs (Intel Xeon 6975P-C).", "pydefect, finite-size charge corrections, 9 runs: 2 to 3 s each on 4 vCPUs (AMD EPYC), summing to 19 s.", "Our DFT code, r²SCAN single point, 4 runs (66 atoms, 1 k-point): from 15 s to 26 s (spin-polarised) on 4 vCPUs, summing to 78 s.", "Its runs, timed or not, include those on the perfect crystal, and any on an element, but not those behind its hull of competing phases."]}}